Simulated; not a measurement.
{"formula": "FeSi4P4", "space_group": "P1", "property": "quasiparticle band gap", "method": {"name": "G₀W₀ from r²SCAN with the DFT code's correction for the incomplete basis, without phonons or spin–orbit coupling", "program": "The DFT code, with the basis correction from", "known_error": "In our tests on 9 compounds of Fe, Co or Ni, G₀W₀ from r²SCAN with the basis correction and the self-energy's diagonal alone missed 9 measured band gaps by 0.3 eV on average (by 35% in the median) and by 0.4 at worst, and was too wide in 8 and too narrow in 1. Spin–orbit coupling was included in 7 of those tests."}, "notes": ["If the gap lies between d levels of Fe, it is among the least sure in GW, and can change by over 0.5 eV with the functional that GW starts from.", "Coordinates of k are in the reciprocal axes of the conventional cell."], "structure": {"cell": {"a": 4.873, "b": 5.545, "c": 6.06, "alpha": 85.34, "beta": 68.37, "gamma": 70.39}, "sites": [["Fe", "1a", 0, 0, 0], ["Si", "1a", 0.2385, 0.3382, 0.431], ["Si", "1a", 0.3458, 0.5999, 0.8853], ["Si", "1a", 0.681, 0.7771, 0.2165], ["Si", "1a", 0.8473, 0.9715, 0.6973], ["P", "1a", 0.1568, 0.0112, 0.3092], ["P", "1a", 0.3296, 0.2194, 0.7686], ["P", "1a", 0.6341, 0.3998, 0.1177], ["P", "1a", 0.7637, 0.6423, 0.5646]], "relaxed_in": "r²SCAN", "starting_structure": "a calculated one from the Materials Project"}, "values": {"band_gap_eV": 1.41, "gap_type": "indirect", "valence_top_at": "Γ", "conduction_bottom_at": "near k = (0.09, 0.37, 0.5)", "least_direct_gap_eV": 1.65, "least_direct_gap_at": "near k = (0.07, 0.03, −0.36)", "numerical_error_eV": 0.25, "quasiparticle_weight_at_valence_top": 0.69, "quasiparticle_weight_at_conduction_bottom": 0.75, "gap_between_the_same_states_in_r²SCAN_eV": 1.29, "gap_between_the_same_states_with_bare_exchange_eV": 8.8}, "measured": ["Measured: band gap 1.18 eV (powder, diffuse reflectance).", "Measured: smallest direct gap 1.29 eV (powder, diffuse reflectance)."], "ground_state": {"method": "r²SCAN", "program": "dft", "energy_above_hull_meV_per_atom": 0, "band_gap_eV": 1.29, "magnetic_order": "none"}, "notes_on_the_results": {"notes": ["On 120 k-points, with the screening and the empty bands cut off at 100 eV, G₀W₀'s gap is an unconverged 1.16 eV between the final edge states. Extrapolating the mesh, from 64 and 120 points, changes that by 0.00 eV. The DFT code's own correction for the incomplete basis, taken from two further runs on that finer mesh, one without it and one with it and with the program's own choice of bands and screening cutoff, changes it by +0.24 eV. An edge lies between the mesh's points, where the correction is interpolated. The numerical error is about ±0.25 eV, mostly from the basis. The basis's share of that error isn't measured for this crystal, but is taken as 40% of the correction, and at least 0.25 eV.", "The compact d levels of Fe converge very slowly with the basis in GW, so where they form a band edge, the gap rests on the DFT code's correction for that basis, and may be off by a few tenths of an eV.", "As is usual, this G₀W₀ takes only the self-energy's diagonal, and linearises the quasiparticle equation. The weights Z are from the runs without the basis correction.", "The DFT code gives the quasiparticle levels and their correction for the basis, and our own scripts extrapolate them in k-points and interpolate them onto a denser mesh of k-points."]}, "run_times": {"this_property": ["G₀W₀@r²SCAN quasiparticle energies with their ground state, 2 runs (9 atoms, 351 bands, 100 eV screening cutoff): 38 s (4×4×4 k-mesh) and 1.9 min (120 k-points) on 16 vCPUs (AMD EPYC).", "r²SCAN single point with band energies (9 atoms, 75 k-points, bands at 82 k-points): 17 s on 4 vCPUs (AMD EPYC).", "G₀W₀@r²SCAN quasiparticle energies without the basis correction, with their ground state (9 atoms, 120 k-points, 351 bands, 100 eV screening cutoff): 4.5 min on 16 vCPUs (Intel Xeon).", "G₀W₀@r²SCAN quasiparticle energies with the basis correction, with their ground state (9 atoms, 120 k-points, 214 bands, 100 eV screening cutoff): 3.4 min on 16 vCPUs (Intel Xeon).", "Together these used 2.8 vCPU-hours."]}}